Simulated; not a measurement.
{"formula": "Sc6MoO12", "space_group": "R-3", "property": "Seebeck coefficient against doping and temperature", "of": {"carriers": "electrons"}, "method": {"name": "Boltzmann equation at a constant relaxation time, on HSE06's bands with spin–orbit coupling, as our own script fitted them to its levels and r²SCAN's", "program": "The DFT code and BoltzTraP2 26.3.1"}, "notes": ["BoltzTraP2 interpolated the bands from 129 k-points that symmetry leaves distinct, and misses further points near the edges by about 2 meV.", "Each mass is that of one parabolic band with as many electrons and the same conductivity or Seebeck coefficient.", "The values without an axis are for grains of all orientations side by side.", "While one sign of carrier conducts, the coefficient depends on how the relaxation time changes with energy, and not on its length. The second set of values has scattering in proportion to the density of states, which in doped crystals missed measurements by more, nearly always falling short, and sometimes had the wrong sign.", "Doping only moves the Fermi level in the static crystal's bands, which is crude at 10²¹ per cm³. Phonon drag and polarons are left out, and whether the crystal can be so doped or so heated isn't calculated.", "The remaining notes are on the crystal's structure and ground state.", "The gap in r²SCAN is typically 20 to 30% too narrow, by our tests."], "caution": "Some of these results are doubtful; see the notes after them.", "structure": {"cell": {"a": 9.228, "c": 8.729}, "sites": [["Sc", "18f", 0.0336, 0.2504, 0.6391], ["Mo", "3a", 0, 0, 0], ["O", "18f", 0.0251, 0.185, 0.8798], ["O", "18f", 0.0245, 0.217, 0.3946]], "relaxed_in": "r²SCAN", "starting_structure": "a calculated one from the Alexandria database"}, "values": {"net_doping_per_cm3": [1e+18, 1e+19, 1e+20, 1e+21], "seebeck_coefficient_microvolt_per_K": {"300 K": [-743, -544, -346, -144], "600 K": [-792, -593, -395, -195], "900 K": [-827, -628, -430, -232]}, "seebeck_coefficient_with_scattering_by_density_of_states_microvolt_per_K": {"300 K": [-714, -516, -317, -119], "600 K": [-779, -581, -382, -185], "900 K": [-825, -626, -428, -232]}, "seebeck_coefficient_by_axis_microvolt_per_K": {"a": {"300 K": [-752, -553, -355, -157], "600 K": [-818, -619, -421, -224], "900 K": [-860, -662, -464, -267]}, "c": {"300 K": [-739, -541, -342, -139], "600 K": [-779, -581, -382, -180], "900 K": [-807, -608, -410, -209]}}, "conductivity_over_relaxation_time_1e18_per_ohm_m_s": {"300 K": [0.0036, 0.036, 0.35, 3.0], "600 K": [0.0018, 0.018, 0.18, 1.6], "900 K": [0.0012, 0.012, 0.12, 1.1]}, "conductivity_over_relaxation_time_by_axis_1e18_per_ohm_m_s": {"a": {"300 K": [0.0015, 0.015, 0.15, 1.3], "600 K": [0.00089, 0.0089, 0.089, 0.81], "900 K": [0.0007, 0.007, 0.07, 0.66]}, "c": {"300 K": [0.0077, 0.077, 0.75, 6.4], "600 K": [0.0037, 0.037, 0.37, 3.2], "900 K": [0.0023, 0.023, 0.23, 2.1]}}, "fermi_level_above_the_conduction_band_bottom_eV": {"300 K": [-0.18, -0.12, -0.06, 0.01], "600 K": [-0.41, -0.29, -0.17, -0.04], "900 K": [-0.65, -0.47, -0.29, -0.11]}, "conductivity_mass_in_electron_masses": {"300 K": [7.9, 7.9, 8.0, 9.5], "600 K": [15, 15, 15, 17], "900 K": [23, 23, 23, 25]}, "seebeck_mass_in_electron_masses": {"300 K": [6.9, 6.9, 6.8, 5.8], "600 K": [5.0, 5.0, 5.0, 4.6], "900 K": [4.4, 4.4, 4.4, 4.2]}, "highest_power_factor_over_relaxation_time_1e10_W_per_m_K2_s": {"300 K": 6.9, "600 K": 6.1, "900 K": 6.1}, "doping_at_that_power_factor_per_cm3": {"300 K": 6e+20, "600 K": 9e+20, "900 K": 1e+21}, "seebeck_coefficient_at_that_power_factor_microvolt_per_K": {"300 K": -195, "600 K": -201, "900 K": -232}, "gap_of_these_bands_eV": 3.79}, "ground_state": {"method": "r²SCAN", "program": "dft", "energy_above_hull_meV_per_atom": 9, "magnetic_order": "none"}, "notes_on_the_results": {"notes": ["The electrons are so heavy that they may hop rather than move in bands, which the calculation assumes.", "The bands are r²SCAN's, corrected by a fit to HSE06's own levels at 36 k-points. Near the edges the fit misses a point that is left out of it by about 2 meV, on average.", "The bands have a gap of 3.79 eV, against a gap of 2.81 eV in r²SCAN with spin–orbit coupling.", "Within 0.3 eV of their bottom, the conduction bands have minima at the zone-boundary point k = (0.5, 0.5, 0) (one valley), at Γ (one valley, 0.12 eV higher) and at Γ (one valley, 0.25 eV higher). Here k is in the reciprocal axes of the conventional cell. Valleys with a barrier of under 15 meV between them count as one.", "The highest power factor is sought among the dopings of 10¹⁷ to 10²¹ per cm³ that give the coefficient the carriers' own sign, and leave the Fermi level within 0.5 eV of the gap. At 900 K it is still rising at one of those limits."], "on_the_method": {"known_error": "In our only tests with gaps over 1 eV in r²SCAN, on three oxides and TiCoSb, whose gaps reach 2.2 eV, it fell short of all 14 measured coefficients, typically by a third."}}, "run_times": {"this_property": ["r²SCAN+SOC single point with band energies, 6 runs (19 atoms, 54 k-points): from 11 s (bands at 6 k-points) to 30 s (bands at 66 k-points) on 16 vCPUs (AMD EPYC), summing to 1.9 min.", "Gaussian-process model of a hybrid's correction to the bands, 3 runs: 1 s each on 4 vCPUs (AMD EPYC), summing to 3 s.", "HSE06+SOC single point with band energies, 3 runs (19 atoms, 3×3×3 k-mesh, light settings): from 1.9 min (bands at 9 k-points) to 2.3 min (bands at 12 k-points) on 16 vCPUs (AMD EPYC), summing to 6.3 min.", "BoltzTraP2, band interpolation and Boltzmann transport (19 atoms, 14 bands, 129 irreducible k-points): 5 s on 4 vCPUs (AMD EPYC).", "BoltzTraP2, band interpolation and search for valleys (19 atoms, 14 bands, 129 irreducible k-points): 2 s on 4 vCPUs (AMD EPYC).", "Together these used 2.2 vCPU-hours."]}}